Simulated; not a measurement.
{"formula": "C4H11NO4", "space_group": "P2_1", "property": "Bader charges", "method": {"name": "r²SCAN+rVV10, with Bader's analysis of the density", "program": "our DFT code", "known_error": "In our tests on over 100 crystals, our DFT code's and VASP's mean charges of an element differed by 0.01 e in the median, and by about 0.3 e at most, in perchlorates, where our DFT code's match a calculation with all the electrons."}, "notes": ["Sites are numbered by element in the order of the structure's list, and are given only where an element's atoms differ by 0.05 e or more.", "A Bader charge is not an oxidation state: in a salt it's usually smaller, and in an alloy it also counts how the atoms share the space.", "Our own script averages the atoms' charges, and gives any maximum of the density on a bond between two like atoms of a non-metal or metalloid to those atoms.", "The remaining notes are on the crystal's structure and ground state.", "In a crystal of molecules, the gap in r²SCAN+rVV10 was typically 35 to 45% narrower than by G₀W₀ in our tests."], "structure": {"cell": {"a": 5.838, "b": 14.165, "c": 7.215, "beta": 97.95}, "sites": [["C", "2a", 0.0217, 0, 0.0904], ["C", "2a", 0.1028, 0.4613, 0.0937], ["C", "2a", 0.1791, 0.0806, 0.0444], ["C", "2a", 0.2505, 0.3753, 0.0695], ["C", "2a", 0.2655, 0.0587, 0.5576], ["C", "2a", 0.2775, 0.7523, 0.4417], ["C", "2a", 0.4226, 0.1393, 0.6384], ["C", "2a", 0.4436, 0.6742, 0.5145], ["H", "2a", -0.0025, 0.7027, 0.5494], ["H", "2a", -0.0089, 0.8211, 0.5325], ["H", "2a", 0.0251, 0.9412, 0.8159], ["H", "2a", 0.1053, 0.5311, 0.8284], ["H", "2a", 0.115, 0.4791, 0.5255], ["H", "2a", 0.1447, 0.3135, 0.029], ["H", "2a", 0.1753, 0.7658, 0.7055], ["H", "2a", 0.206, 0.9461, 0.3136], ["H", "2a", 0.1834, 0.6976, 0.977], ["H", "2a", 0.1874, 0.7356, 0.303], ["H", "2a", 0.2068, 0.5177, 0.1659], ["H", "2a", 0.2228, 0.1954, 0.8052], ["H", "2a", 0.3139, 0.3896, 0.7899], ["H", "2a", 0.3609, 0.3599, 0.2007], ["H", "2a", 0.3602, 0.4446, 0.4928], ["H", "2a", 0.3495, 0.615, 0.5647], ["H", "2a", 0.3665, 0.8192, 0.4349], ["H", "2a", 0.432, 0.6744, 0.9362], ["H", "2a", 0.434, 0.1994, 0.367], ["H", "2a", 0.4558, 0.6108, 0.2457], ["H", "2a", 0.4796, 0.8332, 0.0681], ["H", "2a", 0.4977, 0.4516, 0.9388], ["O", "2a", 0.0575, 0.0783, 0.4997], ["O", "2a", 0.0792, 0.1557, 0.9817], ["O", "2a", 0.1405, 0.9246, 0.1882], ["O", "2a", 0.2173, 0.4232, 0.537], ["O", "2a", 0.2998, 0.2165, 0.6991], ["O", "2a", 0.3216, 0.7269, 0.9364], ["O", "2a", 0.3538, 0.978, 0.5453], ["O", "2a", 0.3942, 0.0682, 0.0632], ["N", "2a", 0.0975, 0.7636, 0.5676], ["N", "2a", 0.4048, 0.3886, 0.9239]], "relaxed_in": "r²SCAN+rVV10", "starting_structure": "a measured one from the Crystallography Open Database"}, "values": {"mean_charges_e": {"C": 0.65, "H": 0.33, "O": -1.26, "N": -1.16}, "charges_of_unlike_sites_e": {"C1": 0.54, "C2": 0.03, "C3": 1.71, "C4": 0.3, "C5": 1.7, "C6": 0.31, "C7": 0.55, "C8": 0.02, "H1": 0.51, "H2": 0.51, "H3": 0.03, "H4": 0.04, "H5": 0.63, "H6": 0.08, "H7": 0.5, "H8": 0.61, "H9": 0.63, "H10": 0.07, "H11": 0.03, "H12": 0.62, "H13": 0.51, "H14": 0.05, "H15": 0.62, "H16": 0.05, "H17": 0.07, "H18": 0.62, "H19": 0.01, "H20": 0.03, "H21": 0.5, "H22": 0.52, "O1": -1.28, "O2": -1.29, "O3": -1.19, "O4": -1.27, "O5": -1.19, "O6": -1.27, "O7": -1.29, "O8": -1.28}, "mean_basin_volumes_Å3": {"C": 6.6, "H": 3.9, "O": 16.3, "N": 12.9}}, "ground_state": {"method": "r²SCAN+rVV10", "program": "our DFT code", "energy_above_hull_meV_per_atom": 89, "magnetic_order": "none"}, "run_times": {"this_property": ["Our DFT code, r²SCAN+rVV10 single point with Bader charges (80 atoms, 80 k-points): 70 s on 16 vCPUs (Intel Xeon)."]}}